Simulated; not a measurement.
{"formula": "SrCaAg2Bi2", "space_group": "P3m1", "property": "Bader charges", "method": {"name": "r²SCAN+rVV10, with Bader's analysis of the density", "program": "our DFT code", "known_error": "In our tests on over 100 crystals, our DFT code's and VASP's mean charges of an element differed by 0.01 e in the median, and by about 0.3 e at most, in perchlorates, where our DFT code's match a calculation with all the electrons."}, "notes": ["Sites are numbered by element in the order of the structure's list, and are given only where an element's atoms differ by 0.05 e or more.", "A Bader charge is not an oxidation state: in a salt it's usually smaller, and in an alloy it also counts how the atoms share the space.", "Our own script averages the atoms' charges, and gives any maximum of the density on a bond between two like atoms of a non-metal or metalloid to those atoms.", "The values leave out spin–orbit coupling."], "caution": "The crystal's structure or ground state is in some doubt; see the notes after the results.", "structure": {"cell": {"a": 4.862, "c": 8.052}, "sites": [["Sr", "1a", 0, 0, 0], ["Ca", "1a", 0, 0, 0.4961], ["Ag", "1b", "1/3", "2/3", 0.3193], ["Ag", "1c", "2/3", "1/3", 0.7793], ["Bi", "1b", "1/3", "2/3", 0.7111], ["Bi", "1c", "2/3", "1/3", 0.2289]], "relaxed_in": "r²SCAN+rVV10", "starting_structure": "a calculated one from the Open Quantum Materials Database"}, "values": {"mean_charges_e": {"Sr": 1.39, "Ca": 1.41, "Ag": -0.43, "Bi": -0.97}, "charges_of_unlike_sites_e": {"Bi1": -0.93, "Bi2": -1.01}, "mean_basin_volumes_Å3": {"Sr": 20.3, "Ca": 15.0, "Ag": 25.9, "Bi": 38.9}}, "ground_state": {"method": "r²SCAN+rVV10", "program": "our DFT code", "energy_above_hull_meV_per_atom": 3, "magnetic_order": "none"}, "notes_on_the_results": {"notes": ["The remaining notes are on the crystal's structure and ground state.", "In r²SCAN+rVV10, a gap as narrow as this crystal's is often half the real one, or less.", "Spin–orbit coupling takes the ground state's density of states at the Fermi level from 0.00 to 0.03 per eV per atom."]}, "run_times": {"this_property": ["Our DFT code, r²SCAN+rVV10 single point with Bader charges (6 atoms, 600 k-points): 30 s on 4 vCPUs (AMD EPYC)."]}}